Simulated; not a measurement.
{"formula": "SrMn2B6", "space_group": "Immm", "property": "electric field gradients and quadrupole couplings", "method": {"name": "r²SCAN", "program": "dft", "known_error": "In our tests on 74 crystals, none a known magnet or with a U, 83 quadrupole couplings lay typically 10% from the measured ones, but small ones can be far off, and in four salts with nearly degenerate d orbitals Fe's Mössbauer splittings were mostly 1.6 to 3 times too large."}, "notes": ["The gradients are for atoms at rest. Vzz is the tensor's principal value of largest size. A coupling is the size of eQVzz/h, for the isotope's tabulated quadrupole moment Q (Stone, IAEA, INDC(NDS)-0833, 2021). A site's number counts its element's sites in the structure's order.", "The gradients are those of the magnetic state, whose order, uneven filling of the orbitals or slight distortion can give a site a gradient or an asymmetry that the structure's symmetry forbids. Where it makes a site's atoms differ, the largest is given. An NQR line leaves out the hyperfine field of that order, which would split it.", "The remaining notes are on the crystal's structure and ground state.", "r²SCAN can give a metal moments that are too large, or that the real one lacks, and can choose the wrong order."], "caution": "Some of these results are doubtful; see the notes after them.", "structure": {"cell": {"a": 3.095, "b": 6.717, "c": 8.337}, "sites": [["Sr", "2a", 0, 0, 0], ["Mn", "4j", 0.5, 0, 0.3418], ["B", "4h", 0, 0.1326, 0.5], ["B", "8l", 0, 0.2292, 0.3009]], "relaxed_in": "r²SCAN", "starting_structure": "a calculated one from the Open Quantum Materials Database"}, "values": {"sites": {"Sr": {"Vzz_1e21_V_per_m2": 9.33, "asymmetry": 0.49, "isotope": "87Sr", "quadrupole_coupling_size_MHz": 68.8, "highest_NQR_line_MHz": 11.2}, "Mn": {"Vzz_1e21_V_per_m2": -1.83, "asymmetry": 0.44, "isotope": "55Mn", "quadrupole_coupling_size_MHz": 14.6, "highest_NQR_line_MHz": 4.22}, "B1": {"Vzz_1e21_V_per_m2": 0.64, "asymmetry": 0.03, "Vzz_axis": "along a", "isotope": "11B", "quadrupole_coupling_size_MHz": 0.625, "highest_NQR_line_MHz": 0.313}, "B2": {"Vzz_1e21_V_per_m2": 0.88, "asymmetry": 0.14, "Vzz_axis": "at 69° to its shortest bond (to B)", "isotope": "11B", "quadrupole_coupling_size_MHz": 0.863, "highest_NQR_line_MHz": 0.433}}}, "ground_state": {"method": "r²SCAN", "program": "dft", "energy_above_hull_meV_per_atom": 83, "magnetic_order": "antiferromagnetic"}, "notes_on_the_results": {"notes": ["By Löwdin's projections, B1's p orbital along the axis of Vzz holds 0.86 electrons, and the two across it 0.87 each on average; B2's p orbital along the axis of Vzz holds 0.81 electrons, and the two across it 0.89 each on average. These counts move charge from anions to cations, so they compare only between sites with like neighbours, and to about 0.03 electron. In our tests an imbalance of under 0.2 electron followed the gradient poorly.", "At Sr and Mn, a coarser mesh of k-points may change the gradient by up to a quarter, or by 0.04 × 10²¹ V/m² where it is small."]}, "run_times": {"this_property": ["r²SCAN single point with electric field gradients, 2 runs (18 atoms, spin-polarised): 24 s (520 k-points) and 26 s (1,050 k-points) on 16 vCPUs.", "r²SCAN single point (18 atoms, 520 k-points, spin-polarised): 29 s on 16 vCPUs (Intel Xeon).", "Together these used 21 vCPU-minutes."]}}